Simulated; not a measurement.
{"formula": "TlRe3Se4Cl2", "space_group": "P-1", "property": "point defect", "of": {"defect": "Re vacancy", "site": ["Re", "2i", 0.2757, 0.4204, 0.0244]}, "method": {"name": "HSE06 supercell at one k-point, with the atoms held where r²SCAN+rVV10 left them after a search in PBEsol, and corrected for its size", "program": "VASP 6.6.1, with our DFT code for the band gap and the permittivities, and pydefect 0.10.1 for the correction"}, "notes": ["Charges from +3 to −3 were calculated, in a supercell of 60 atoms whose images lie 11.7 Å apart. There, at one mean-value k-point, away from Γ, VASP relaxed 21 defect structures with PBEsol, and then, with r²SCAN+rVV10, the best at each charge that the defect held. A relaxation stops, often at its first step in the second functional, once it is predicted to gain under 4 meV more in the first or 8 meV in the second, and that gain is counted. One that runs out of steps may have up to 50 meV left. The size correction (after Kumagai and Oba) uses a static permittivity of 10.9 to 14.0 by axis. Of three sites it is on the one that is lowest at a charge of +1, by 0.23 and 0.23 eV in PBEsol. Its other charges were started only there, and on another site its levels may differ.", "Each charge's spin was chosen at a k-point that splits degenerate levels, and in PBEsol unless another came close there, so a higher one may be the true one.", "The remaining notes are on the crystal's structure and ground state.", "The gap in r²SCAN+rVV10 is typically 20 to 30% too narrow, by our tests."], "caution": "Some of these results are doubtful; see the notes after them.", "values": {"host_band_gap_eV": 2.19, "stable_charges": null, "transition_levels": [{"charges": "+1/-1", "above_valence_band_eV": null, "below_conduction_band_eV": null}, {"charges": "-1/-2", "above_valence_band_eV": 1.56, "below_conduction_band_eV": 0.63}, {"charges": "-2/-3", "above_valence_band_eV": 2.09, "below_conduction_band_eV": 0.09}]}, "structure": {"cell": {"a": 6.592, "b": 8.764, "c": 8.842, "alpha": 84.94, "beta": 82.5, "gamma": 68.87}, "sites": [["Tl", "2i", 0.2012, 0.1311, 0.4672], ["Re", "2i", 0.2757, 0.4204, 0.0244], ["Re", "2i", 0.3221, 0.6839, 0.1047], ["Re", "2i", 0.4068, 0.6032, 0.8158], ["Se", "2i", 0.0209, 0.7152, 0.942], ["Se", "2i", 0.2002, 0.4967, 0.3006], ["Se", "2i", 0.3628, 0.3423, 0.7505], ["Se", "2i", 0.4557, 0.8555, 0.8978], ["Cl", "2i", 0.0848, 0.9218, 0.2414], ["Cl", "2i", 0.2872, 0.7412, 0.5758]], "relaxed_in": "r²SCAN+rVV10", "starting_structure": "a calculated one from the Materials Project"}, "ground_state": {"method": "r²SCAN+rVV10", "program": "our DFT code", "energy_above_hull_meV_per_atom": 0, "magnetic_order": "none"}, "notes_on_the_results": {"notes": ["VASP then ran HSE06 on four of the defect's structures and on the perfect cell, with the atoms held. Those are the states that were stable in r²SCAN or might become so, and the hybrid hasn't tested any other charge. The valence-band top is the perfect cell's highest level, moved by r²SCAN's step from its k-point to the true top, and the gap of 2.2 eV is HSE06's by our DFT code. These values leave out spin–orbit coupling, which narrows the ground state's gap by 0.09 eV.", "As the Fermi level rises through the gap, the defect's charge seems to go from +1 to −1, then −2, then −3. (+1/−1) isn't settled: at a charge of 0, the search for a trapped hole found only one that has at most a quarter of its orbital on any one atom, and whose depth this method can't give. Such a carrier can still be a small polaron that one atom shares with its neighbours. By r²SCAN or r²SCAN+rVV10, with the self-interaction taken out, most that we examined had over two thirds of their orbital on seven atoms. Whatever that state's energy, the charges +1 and −1 cross 0.68 eV above the valence-band top and 1.50 eV below the conduction-band bottom, so the acceptor level is at least that deep. The charge of +1 may not be stable at all, since the state at a charge of 0 may lie lower. (−1/−2) lies 1.56 eV above the valence-band top and 0.63 eV below the conduction-band bottom. (−2/−3) lies 2.09 eV above the valence-band top and 0.09 eV below the conduction-band bottom.", "Counting from the valence-band top, the study from r²SCAN+rVV10's energies, in the same gap, has (+1/−1) unsettled at 0.65 eV; (−1/−2) at 1.59 eV; (−2/−3) at 2.13 eV. Not all of that study's levels are settled.", "At a charge of +1, its 5 nearest Se (at first 2.51 to 2.62 Å away) move by up to 0.1 Å outwards and 0.3 Å inwards, and its 4 nearest Re (at first 2.61 Å away) move about 0.1 Å inwards. At a charge of −1, its 5 nearest Se (at first 2.51 to 2.62 Å away) move about 0.05 Å inwards, and its 4 nearest Re (at first 2.61 Å away) move about 0.1 Å inwards. At a charge of −2, with one unpaired electron and 53% of the atoms' spin on two Re, its 5 nearest Se (at first 2.51 to 2.62 Å away) move by up to 0.2 Å outwards and 0.2 Å inwards, and its 4 nearest Re (at first 2.61 Å away) move about 0.1 Å inwards. At a charge of −3, with two unpaired electrons and 85% of the atoms' spin on four Re, its 5 nearest Se (at first 2.51 to 2.62 Å away) move by up to 0.1 Å outwards and 0.2 Å inwards, and its 4 nearest Re (at first 2.61 Å away) move about 0.05 Å inwards.", "That near the conduction-band bottom, and at so high a charge, (−2/−3) may not lie in the gap at all, given the error of the correction for the cell's size.", "The study in r²SCAN has these doubts, which the hybrid hasn't tested. Two or more of the vacancy's holes can bond the anions around it in many ways, and the search began from few of those. In our tests on cations' vacancies a wider one lowered some states by over 1 eV, and changed the stable charges of 25 of 38, mostly by adding a positive one low in the gap. So at the charges that hold that many holes the energy may be too high, and a stable charge or a level may be missing or wrong.", "In r²SCAN another spin lay about as low at a charge of −3. The hybrid wasn't run with that spin, so such a charge may be more stable than it seems here."], "on_the_method": {"known_error": "This sort of defect wasn't checked systematically, but donors' levels deeper than 0.1 eV were 0.3 eV from measured ones on average, and anion vacancies' 0.5 eV."}}, "run_times": {"this_property": ["Our DFT code, r²SCAN single point (20 atoms, 24 k-points): 24 s on 4 vCPUs (AMD EPYC).", "Our DFT code, r²SCAN single point (20 atoms, 90 k-points): 25 s on 16 vCPUs (AMD EPYC).", "Our DFT code, r²SCAN single point with band energies, 3 runs (20 atoms, 24 k-points): from 10 s (bands at 15 k-points) to 29 s (bands at 118 k-points) on 16 vCPUs, summing to 65 s.", "Our DFT code, r²SCAN single point with band energies (20 atoms, 48 k-points, bands at 4 k-points): 46 s on 4 vCPUs (Intel Xeon 6975P-C).", "Our DFT code, HSE06 single point with band energies (20 atoms, 24 k-points, bands at 5 k-points): 5.7 min on 32 vCPUs (AMD EPYC).", "Our DFT code, r²SCAN DFPT Γ-point phonons, permittivity and Born charges with their ground state (20 atoms, 36 k-points, further k-points of its own for the field's response): 8 s on one H100 GPU.", "pydefect, finite-size charge corrections, 50 runs: 2 to 4 s each on 4 vCPUs, summing to 2.2 min.", "Its runs, timed or not, include those on the perfect crystal, and the semilocal search for the defect's structures."]}}